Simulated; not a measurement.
{"formula": "Mg2Zn17", "space_group": "R-3m", "property": "plasma frequency and Fermi velocity", "method": {"name": "r²SCAN", "program": "The DFT code and BoltzTraP2 26.3.1", "known_error": "In our tests on 28 metals, its plasma frequencies missed the measured ones by 13% in the median and were mostly too high, most of all in the magnets Fe and FeSn, at 1.7 and 2.6 times the measured."}, "notes": ["BoltzTraP2 interpolated the bands from 1572 irreducible k-points. The sums over the Fermi surface are at 300 K, without spin–orbit coupling. The plasma frequency is Drude's, unscreened. All electrons are taken to have one mean free path λ, which isn't calculated. Correlations that make electrons heavier are left out."], "structure": {"cell": {"a": 8.815, "c": 12.9}, "sites": [["Mg", "6c", 0, 0, 0.344], ["Zn", "6c", 0, 0, 0.1025], ["Zn", "9d", 0.5, 0, 0.5], ["Zn", "18f", 0.3053, 0, 0], ["Zn", "18h", 0.163, 0.837, 0.4868]], "relaxed_in": "r²SCAN", "starting_structure": "a calculated one from the Alexandria database"}, "values": {"plasma_frequency_eV": 6.01, "rms_fermi_velocity_1e5_m_per_s": 8.88, "resistivity_times_mean_free_path_1e-16_ohm_m2": 12.9, "lowest_plasma_frequency_eV": 5.88, "highest_plasma_frequency_eV": 6.08, "resistivity_times_mean_free_path_along_best_axis_1e-16_ohm_m2": 12.7, "resistivity_times_mean_free_path_along_worst_axis_1e-16_ohm_m2": 13.1}, "ground_state": {"method": "r²SCAN", "program": "dft", "energy_above_hull_meV_per_atom": 39, "magnetic_order": "none"}, "notes_on_the_results": {"notes": ["The plasma frequency is 6.08 eV in the ab plane and 5.88 along c, with a root mean square of 6.01. On their own k-mesh, these sums have 0.27 states per eV and atom at the Fermi level.", "The resistivity times λ is 12.7 × 10⁻¹⁶ Ω m² in the ab plane and 13.1 along c, with a harmonic mean of 12.9."]}, "run_times": {"this_property": ["r²SCAN single point with band energies, 9 runs (19 atoms, 175 k-points): from 15 s (bands at 44 k-points) to 1.8 min (bands at 552 k-points) on 16 vCPUs, summing to 9.3 min.", "BoltzTraP2, band interpolation and Boltzmann transport, 5 runs (19 atoms, 6 bands): from 6 s (44 irreducible k-points) to 23 s (1,572 irreducible k-points) on 4 vCPUs (AMD EPYC), summing to 52 s.", "Together these used 2.5 vCPU-hours."]}}